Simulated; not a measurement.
{"formula": "CdO", "space_group": "Fm-3m", "property": "a calculation that gave no result", "of": {"calculation": "the study of a defect in DD-RSH-CAM", "settings": {"put": "vacancy", "on": "O", "light": true}}, "method": {"name": "the study of a defect in DD-RSH-CAM, for the crystal as relaxed in r²SCAN", "program": "dft"}, "notes": ["The remaining notes are on the crystal's structure and ground state.", "The gap of an oxide of Zn, Cd, In or tetravalent Sn in r²SCAN is often half the real one."], "caution": "The crystal's structure or ground state is in some doubt; see the notes after the results.", "structure": {"cell": {"a": 4.706}, "sites": [["Cd", "4a", 0, 0, 0], ["O", "4b", 0.5, 0.5, 0.5]], "relaxed_in": "r²SCAN", "starting_structure": "a measured one from the Crystallography Open Database"}, "ground_state": {"method": "r²SCAN", "program": "dft", "energy_above_hull_meV_per_atom": 0, "magnetic_order": "none"}, "notes_on_the_results": {"notes": ["In r²SCAN the crystal has almost no gap, so it has no permittivity from which to take a share of exact exchange.", "The remaining notes are on the crystal's structure and ground state.", "Learned potentials relaxed some other structures of this formula and put them higher, and DFT didn't calculate them, so one may still be lower."]}}